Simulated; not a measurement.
{"formula": "Yb2Cr2C3", "space_group": "C2/m", "property": "altermagnetism and spin splitting", "method": {"name": "r²SCAN", "program": "dft", "known_error": "Its classing of a given order agreed with a second analysis for all 137 antiferromagnets in our tests, so it is as sure as the calculated order and structure."}, "notes": ["The values leave out spin–orbit coupling.", "The remaining notes are on the crystal's structure and ground state.", "r²SCAN binds trivalent Yb too weakly, by about 0.6 eV for each Yb atom beyond its usual error, and divalent YbCl₂ by 0.4, in our tests against measurement. It also puts Yb's filled 4f levels too high, which narrows the gap of a compound of divalent Yb or closes it.", "r²SCAN can give a metal moments that are too large, or that the real one lacks, and can choose the wrong order."], "caution": "The crystal's structure or ground state is in some doubt; see the notes after the results.", "values": {"is_altermagnet": false, "largest_spin_moment_within_a_sphere_μB": 0.7}, "structure": {"cell": {"a": 10.198, "b": 3.473, "c": 5.482, "beta": 106.07}, "sites": [["Yb", "4i", 0.3975, 0, 0.6854], ["Cr", "4i", 0.1579, 0, 0.8957], ["C", "2a", 0, 0, 0], ["C", "4i", 0.3016, 0, 0.2229]], "relaxed_in": "r²SCAN", "starting_structure": "a calculated one from the Materials Project"}, "ground_state": {"method": "r²SCAN", "program": "dft", "energy_above_hull_meV_per_atom": 0, "magnetic_order": "antiferromagnetic", "kind_of_order_is_decided_in_this_method": false}, "notes_on_the_results": {"notes": ["In the calculated order, spins are parallel out to 3.70 Å, and opposed in all of the Cr–Cr pairs at 4.63 Å and in none at 5.08 Å. The real crystal's pattern can be another.", "It isn't an altermagnet, since a translation takes one spin's atoms to the other's, which makes the two spins' bands the same at every k-point. None of the orders that were searched is one.", "The remaining notes are on the crystal's structure and ground state.", "The magnetic order is undecided, since the lowest states are too close to rank with confidence.", "Spin–orbit coupling takes the ground state's density of states at the Fermi level from 0.51 to 0.94 per eV per atom. So large a change may come from a sharp peak, and is then unreliable."]}}